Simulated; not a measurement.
{"formula": "HoAl3(BO3)4", "space_group": "R32", "property": "point defect", "of": {"defect": "Mg on Ho's site"}, "method": {"name": "r²SCAN supercell at one k-point, searched from several starting structures in PBEsol, relaxed in VASP, given its energies by single points in our DFT code, corrected for its size, and set against HSE06's band edges", "program": "VASP 6.6.1 for the supercells' structures, with our DFT code for their energies, our DFT code for the band edges and the permittivity, and pydefect 0.10.1 for the correction", "known_error": "Twenty-four acceptors' levels were 0.26 eV from measured ones on average, and mostly too deep, and localised holes were up to 0.8 eV too deep; formation energies were 0.5 eV off for Schottky and Frenkel pairs, nearly all in halides, and a like calculation of neutral oxygen vacancies was 0.8 eV off. All those tests but the oxygen vacancies' had VASP's energies for the supercells, and not our DFT code's. The cells weren't relaxed again in our DFT code, which would usually change the energies only slightly. A capture's relaxation and emission peak are more sensitive to that."}, "notes": ["Charges from +1 to −1 were calculated, in a supercell of 120 atoms whose images lie 11.0 Å apart. There, at one mean-value k-point, away from Γ, VASP relaxed eight defect structures with PBEsol, and then, with r²SCAN, the best at each charge that the defect held. A relaxation stops, often at its first step in the second functional, once it is predicted to gain under 4 meV more in the first or 8 meV in the second, and that gain is counted. One that runs out of steps may have up to 50 meV left. The size correction (after Kumagai and Oba) uses a static permittivity of 9.7 to 11.0 by axis.", "Aligned by the mean electrostatic potential, HSE06's valence-band top lies 0.92 eV below r²SCAN's, and its conduction-band bottom 0.28 eV above r²SCAN's, whose gap is 6.32 eV with the supercell's settings. The 4f electrons of Ho are held in the core, so any band edge, level or trapping that they would bring is left out. Unless it is said below, a deep level stays put while those edges move, so its depth changes by that edge's shift.", "The remaining notes are on the crystal's structure and ground state.", "Ho is calculated as trivalent, with its 4f electrons held in the core, so their moment and levels are left out. Its PAW file is pslibrary's, regenerated with an added f projector that was set by agreement with VASP.", "The gap in r²SCAN is usually too narrow, but the 4f levels that are left out, above all Pr's and Tb's, can really lie inside a wide gap, and make the real one narrower still."], "caution": "Some of these results are doubtful; see the notes after them.", "values": {"host_band_gap_eV": 7.53, "stable_charges": [0, -1], "further_charges_may_be_stable": true, "transition_levels": [{"charges": "0/-1", "above_valence_band_eV": 1.38, "below_conduction_band_eV": 6.14, "kind": "hole localised at the defect"}], "formation_energy_with_fermi_level_at_valence_band_top_eV": {"0": 1.74, "-1": 3.12}, "formation_energy_with_fermi_level_in_mid_gap_eV": -0.64, "growth_for_these_energies": {"favours_the_defect": "most", "chemical_potentials_from_elements_at_0_K_eV": {"Mg": -5.27, "Ho": -9.19}, "in_equilibrium_with": ["O₂ gas at 1000 K and 1 bar", "solid Al₈O₅(BO₄)(BO₃)₃", "solid MgB₄O₇ from the Materials Project", "solid MgAlBO₄ from the Materials Project"]}, "unpaired_electrons_outside_4f_shells": {"0": 1, "-1": 0}, "capture_of_a_carrier": {"charge_before": 0, "captures": "electron", "zero_phonon_line_eV": 6.15, "relaxation_energy_eV": 1.33, "mean_phonon_energy_meV": 100, "huang_rhys_factor": 13.3, "classical_barrier_to_nonradiative_capture_eV": 4.34, "emission_peak_if_radiative_eV": 4.81, "emission_width_at_300_K_eV": 0.88}}, "structure": {"cell": {"a": 9.276, "c": 7.208}, "sites": [["Ho", "3a", 0, 0, 0], ["Al", "9d", 0.5556, 0, 0], ["B", "3b", 0, 0, 0.5], ["B", "9e", 0.4433, 0, 0.5], ["O", "9e", 0.5916, 0, 0.5], ["O", "9e", 0.8512, 0, 0.5], ["O", "18f", 0.033, 0.2164, 0.1872]], "relaxed_in": "r²SCAN", "starting_structure": "a measured one from the Crystallography Open Database"}, "ground_state": {"method": "r²SCAN", "program": "our DFT code", "energy_above_hull_meV_per_atom": 0, "magnetic_order_without_4f_moments": "none"}, "notes_on_the_results": {"notes": ["The formation energies and levels are from single points in our DFT code with r²SCAN, at the same k-point, on the structures that VASP relaxed: the perfect cell's and the defect's at charges of 0 and −1, and also as the trapped hole distorts it. The elements' energies are our DFT code's too, as the chemical potentials are. The structures, the spins, the orbitals that decide which states count and the relaxation that follows a capture are VASP's. So are r²SCAN's own gap and band edges above, and the energy by which the perfect crystal traps a carrier, which therefore compares only roughly with the energies here. Our DFT code holds the 4f electrons of Ho in the core too, with an f projector that was set by agreement with VASP.", "At the level (0/−1) the hole is localised on a single O (one with 1 Al, 1 B and 1 Mg neighbours). Its energy is taken from the orbital that it empties, in the distorted cell with that orbital filled, since r²SCAN would spread it out, and moves with the valence-band top from r²SCAN to HSE06. It isn't known whether the defect can turn positive, since no starting structure put a second hole into the first one's distortion.", "At a charge of −1, it has 6 O at 2.24 Å, where Ho had 6 O at 2.31 Å. At a charge of 0 the defect has the localised hole. 72% of its orbital is on one O, with 14% in all on two more O nearby. The first O's bond to B, of 1.36 Å, lengthens by 0.04 Å, its bond to Al, of 1.85 Å, lengthens by 0.07 Å, and its bond to Mg, of 2.25 Å, lengthens by 0.51 Å. The O moves 0.26 Å relative to those neighbours.", "At a charge of 0 the defect can capture an electron from the conduction-band bottom, which frees 6.15 eV. The atoms then move, by 2.5 amu^½ Å in mass-weighted distance, and give 1.33 eV to phonons, so the emission peaks at 4.81 eV. Of that relaxation, 0.38 eV is the correction for the cell's size, mostly for the ions' polarisation beyond it. The motion and its forces are only those within the cell. By the forces that set off that motion, the phonons' mean energy is 100 meV, and so the Huang–Rhys factor is 13. That makes the band 0.86 eV wide at half its height in the cold, and 0.88 eV at 300 K. The two states' parabolas cross 4.3 eV up, which is the classical barrier to capture without light. Any error in HSE06's gap passes into these energies. Stiff modes rule the phonons' mean energy, so the Huang–Rhys factor is a lower bound. The electron is taken from its band's edge, though by this method it first traps itself in this crystal, by 1.22 eV, which would lower the zero-phonon line by as much. In our tests in GaN, this method's emission peaks were 0.15 to 0.9 eV too low.", "By this method a hole also traps itself in the perfect crystal, by 1.00 eV, so no more than the rest of its depth binds it to the defect.", "O₂ is taken as no richer than at 1000 K and 1 bar, and all else is at 0 K. With the Fermi level less than 4.41 eV below the conduction-band bottom its energy is below zero, so it would form until it had pushed the Fermi level back.", "Only the nearest neighbours are listed, so longer bonds may be left out. HSE06 often makes so wide a gap too narrow, by a few tenths of an eV or, in the widest, by over 2 eV, so levels may lie further from one edge or both than is given, and one just inside the true gap may be missed. The edges' error also passes into the formation energies of charged states, and of those with a shallow or localised carrier."]}, "run_times": {"this_property": ["Our DFT code, r²SCAN single point (20 atoms, 4×4×4 k-mesh): 17 s on 4 vCPUs (Intel Xeon).", "Our DFT code, HSE06 single point with band energies (20 atoms, 28 k-points, bands at 4 k-points): 47 s on 16 vCPUs (Intel Xeon).", "Our DFT code, r²SCAN single point with band energies (20 atoms, 100 k-points, bands at 4 k-points): 16 s on 4 vCPUs (Intel Xeon).", "Our DFT code, r²SCAN DFPT Γ-point phonons, permittivity and Born charges with their ground state (20 atoms, 4×4×4 k-mesh): 4.5 min on 16 vCPUs (AMD EPYC).", "pydefect, finite-size charge corrections, 15 runs: 2 to 4 s each on 4 vCPUs, summing to 38 s.", "Our DFT code, r²SCAN single point, 4 runs (120 atoms, 1 k-point): from 9 s (charged cell) to 57 s (spin-polarised) on 16 vCPUs (Intel Xeon), summing to 2.5 min.", "Our DFT code, r²SCAN single point with band energies (20 atoms, 100 k-points, bands at 16 k-points): 6 s on 16 vCPUs (Intel Xeon).", "Its runs, timed or not, include those on the perfect crystal, and any on an element, but not those behind its hull of competing phases."]}}